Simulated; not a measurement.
{"material": "amorphous SiO₂/largely crystalline HfO₂ with an oxide layer of 75% Zr and 25% Y", "family": "dipole layers between amorphous silica and largely crystalline hafnia", "design": {"dopant": "Y", "codopant": "Zr", "share": 75}, "added_cations_1e14_per_cm2": {"Y": 1.81, "Zr": 5.44}, "method": "Learned potentials made this structure. NEP89 quenched the two films, and PET-MAD relaxed them, and then, with every mass set to 25 u, melted the middle of the stack at 5000 K, held it at 3200 K for 4.5 ps, cooled it to 1400 K in 9 ps and then to 100 K, and relaxed it. r²SCAN at 500 eV (PAW, Γ point, dipole correction) then relaxed it for up to 12 steps, towards 0.12 eV/Å. Atoms tagged 0 stayed where the potentials put them, and those tagged 2 moved as one body. The undoped stacks' and crystalline oxides' values were calculated beforehand in the DFT code, with the same PAW files. A threshold shift is the vacuum step of a blank, which is the same stack with a layer of HfO₂, less this stack's.", "check_against_measurements": "This method missed its check: for six elements, differences between mean shifts were 0.32 V off, where 0.25 was allowed and predicting no change gives 0.44. That supports a large change's direction, and not its size. The other quantities are unchecked. Measured with Y alone, in other stacks: −0.14 V for 0.1 nm of its oxide, and −0.22 V for 0.7 nm (Zheng et al., IEEE Transactions on Electron Devices, 2022). No measured shift was compared for Zr.", "limits": "There is no silicon channel, gate metal or fixed charge, and the layer was put at the interface by hand. The potentials have no explicit long-range electrostatics. PET-MAD's energies favour large dipoles more than r²SCAN's do, so it probably exaggerates differences between layers. The slab's free faces can set its gap. The melt's height is fixed by an assumed volume for each oxide, which the added thickness mostly repeats.", "note": "This is one small glass. Its step scatters from glass to glass by 0.6 to 1.2 V, depending on the layer, so only the mean of many is a prediction. A state's shares are as the DFT code divides it among the atoms, and another division would give other shares.", "zero_of_the_shifts": "The blank only adds HfO₂ to HfO₂, which should shift nothing, yet its vacuum step lies 0.26 ± 0.05 V from that of the stack with no layer, for an unknown cause. So the zero of these shifts is unsure by about that much, and those from the blank were mostly more negative than the measured ones. This layer's mean shift is negative from the blank and positive from the stack with no layer, so the calculation doesn't show which way it moves a threshold.", "threshold_shift_of_all_cells_V": {"mean": -0.12, "standard_error": 0.061, "cells": 127, "mean_from_the_stack_with_no_layer": 0.141}, "r2SCAN": {"vacuum_step_hafnia_less_silica_eV": -1.806, "slab_gap_eV": 3.969, "highest_filled_state_shares": {"O": 0.96, "Si": 0.0, "Hf": 0.03, "Zr": 0.01, "Y": 0.0}, "lowest_empty_state_shares": {"O": 0.38, "Si": 0.0, "Hf": 0.54, "Zr": 0.07, "Y": 0.01}, "threshold_shift_V": 0.344, "largest_force_left_eV_per_angstrom": 0.111, "dopants": {"Y": {"effective_coordination_number": 5.87, "oxygen_bond_angstrom": 2.298, "share_of_its_oxygens_on_Si": 0.11, "share_of_its_oxygens_on_Hf": 0.89}, "Zr": {"effective_coordination_number": 5.05, "oxygen_bond_angstrom": 2.07, "share_of_its_oxygens_on_Si": 0.26, "share_of_its_oxygens_on_Hf": 0.74}}, "Si_O_Si_bridges": 43, "oxygens_on_one_Si": 10, "O_O_bonds": 0}, "structure_from_the_learned_potentials": {"cell_angstrom": [10.5, 10.5, 29.0], "elements": "O Si O O O O O O O O O O O Si Si Si O O Si Si O O O O Si Si O Si Si O Si O Si O O O O Si O Si Si O O O Si O O O O O Si O O O O O O O Si O Si O Si O O Si Si Si Si O O O Hf O O Hf Hf O O O O O O O O O O O O Hf O O O Hf O Hf O O O O O O Hf O Hf O O Hf Hf Hf O O Hf O O O Hf Hf O O O O Hf O Hf Hf O Hf O Hf O Hf O O Hf Hf O O O Hf O O O Hf Zr Zr O O O O Y O O Y Zr Zr O Zr O O Zr O O O O O O", "tags": "01100111000100001100110111110001100100111000001010010110000111100011001111121122222111212221111211212221112211212222112211212122112221122211121211111111111111111111111", "positions_angstrom": [[9.02, 7.674, 5.955], [8.39, 7.298, 11.934], [1.8, 9.4, 9.6], [6.569, 7.898, 8.565], [5.704, 0.952, 7.607], [2.253, 0.913, 12.409], [1.95, 10.343, 14.938], [0.694, 6.912, 10.297], [7.184, 9.766, 6.017], [5.627, 4.313, 5.389], [6.888, 3.154, 7.274], [3.004, 7.587, 10.998], [9.786, 10.264, 5.915], [10.114, 6.482, 6.293], [3.222, 9.884, 6.235], [6.782, 3.162, 5.646], [6.934, 6.731, 12.367], [7.039, 8.702, 15.074], [4.653, 4.762, 6.655], [9.652, 3.538, 5.93], [5.566, 6.102, 10.209], [8.906, 8.238, 13.136], [3.261, 10.345, 7.787], [5.791, 2.822, 9.63], [5.789, 5.777, 11.773], [1.95, 7.772, 9.721], [2.544, 1.517, 9.877], [8.613, 8.375, 14.702], [9.175, 4.836, 8.552], [6.327, 1.685, 5.155], [5.993, 0.391, 6.083], [6.952, 10.138, 9.942], [3.35, 1.292, 11.275], [0.166, 2.249, 5.788], [3.303, 5.57, 6.23], [9.365, 6.029, 11.896], [5.41, 5.811, 7.621], [2.508, 6.942, 6.647], [4.507, 0.185, 10.957], [5.687, 2.864, 11.244], [7.696, 8.862, 9.263], [2.224, 7.022, 8.24], [3.272, 8.268, 6.155], [9.987, 6.098, 7.885], [8.67, 9.215, 6.446], [1.891, 0.118, 5.614], [9.348, 9.724, 15.202], [4.352, 3.371, 7.491], [6.563, 1.599, 11.733], [10.084, 5.055, 5.483], [0.534, 0.724, 6.317], [5.977, 4.621, 17.634], [1.067, 7.062, 5.936], [4.11, 2.689, 11.633], [6.219, 4.222, 11.9], [8.748, 9.251, 8.067], [8.274, 3.358, 5.074], [9.363, 3.619, 7.513], [5.638, 2.512, 8.08], [4.405, 6.055, 12.55], [6.126, 0.082, 11.268], [2.058, 2.573, 14.473], [0.127, 5.553, 11.001], [4.597, 10.316, 5.515], [0.81, 0.624, 7.947], [6.348, 6.304, 8.821], [3.357, 7.304, 12.554], [2.594, 1.083, 14.004], [2.168, 0.381, 8.837], [7.698, 5.417, 8.816], [8.385, 8.055, 10.499], [9.983, 4.515, 9.914], [5.569, 0.677, 19.958], [4.319, 2.496, 16.329], [9.35, 7.378, 19.152], [2.028, 0.823, 23.494], [1.811, 0.458, 19.819], [1.332, 6.13, 19.114], [3.777, 7.222, 23.925], [3.777, 10.029, 23.866], [7.276, 10.031, 23.874], [7.279, 1.972, 23.924], [3.778, 4.779, 23.871], [7.428, 3.592, 20.289], [2.97, 7.363, 17.165], [4.202, 0.954, 14.034], [9.018, 4.826, 21.918], [10.271, 0.77, 19.803], [9.026, 7.547, 22.11], [9.027, 0.825, 23.496], [5.526, 10.074, 21.912], [6.467, 0.646, 15.999], [10.435, 3.653, 20.19], [5.476, 4.372, 19.636], [0.622, 8.834, 20.262], [2.028, 6.074, 23.498], [3.322, 4.186, 18.031], [3.867, 8.615, 13.401], [9.016, 10.074, 21.912], [4.437, 6.18, 19.09], [7.275, 4.782, 23.879], [5.526, 4.826, 21.917], [5.529, 0.824, 23.497], [0.048, 4.822, 14.983], [7.216, 5.762, 16.325], [3.816, 8.456, 20.195], [3.777, 1.97, 23.924], [0.278, 3.41, 22.398], [1.876, 4.149, 19.489], [2.262, 7.882, 19.09], [2.025, 4.821, 21.915], [6.88, 6.036, 19.916], [3.779, 8.659, 22.395], [2.028, 2.295, 22.106], [5.528, 7.547, 22.112], [2.025, 10.07, 21.911], [0.27, 10.11, 16.532], [9.151, 9.412, 19.781], [0.275, 10.029, 23.863], [0.278, 7.222, 23.924], [1.956, 2.158, 18.758], [7.321, 8.638, 20.351], [0.278, 8.659, 22.394], [5.637, 2.342, 18.833], [7.278, 3.415, 22.401], [8.838, 2.198, 19.648], [7.279, 7.223, 23.926], [3.778, 3.41, 22.398], [8.831, 5.141, 17.748], [2.752, 8.398, 15.251], [0.279, 1.97, 23.923], [9.026, 6.076, 23.501], [5.53, 2.297, 22.112], [6.61, 7.507, 17.6], [6.217, 2.561, 16.844], [5.529, 6.075, 23.502], [9.028, 2.298, 22.11], [0.276, 4.78, 23.869], [3.68, 0.783, 20.293], [5.736, 7.714, 19.44], [3.719, 3.71, 20.397], [2.027, 7.544, 22.108], [7.652, 0.678, 20.038], [7.277, 8.664, 22.398], [7.04, 9.494, 17.026], [1.646, 4.683, 13.94], [7.459, 3.816, 15.683], [2.746, 4.873, 15.654], [6.364, 9.64, 12.528], [4.472, 9.124, 15.864], [0.184, 6.22, 16.915], [0.803, 4.112, 17.484], [1.745, 9.736, 18.169], [9.562, 3.24, 16.363], [8.809, 5.64, 19.776], [5.436, 9.94, 14.318], [2.243, 6.834, 13.715], [4.14, 5.683, 16.931], [0.876, 8.193, 16.081], [5.696, 9.744, 18.562], [2.397, 2.86, 16.732], [5.476, 6.064, 15.502], [8.976, 9.762, 17.777], [8.805, 6.998, 15.603], [1.177, 4.81, 11.977], [0.521, 1.572, 16.465], [8.248, 2.241, 17.774]]}, "structure_after_r2SCAN": {"cell_angstrom": [10.5, 10.5, 29.0], "elements": "O Si O O O O O O O O O O O Si Si Si O O Si Si O O O O Si Si O Si Si O Si O Si O O O O Si O Si Si O O O Si O O O O O Si O O O O O O O Si O Si O Si O O Si Si Si Si O O O Hf O O Hf Hf O O O O O O O O O O O O Hf O O O Hf O Hf O O O O O O Hf O Hf O O Hf Hf Hf O O Hf O O O Hf Hf O O O O Hf O Hf Hf O Hf O Hf O Hf O O Hf Hf O O O Hf O O O Hf Zr Zr O O O O Y O O Y Zr Zr O Zr O O Zr O O O O O O", "tags": "01100111000100001100110111110001100100111000001010010110000111100011001111121122222111212221111211212221112211212222112211212122112221122211121211111111111111111111111", "positions_angstrom": [[9.02, 7.674, 5.955], [8.454, 7.298, 11.89], [1.808, 9.418, 9.609], [6.569, 7.898, 8.565], [5.704, 0.952, 7.607], [2.304, 0.926, 12.33], [2.077, 10.409, 14.852], [0.698, 6.959, 10.286], [7.184, 9.766, 6.017], [5.627, 4.313, 5.389], [6.888, 3.154, 7.274], [3.052, 7.6, 10.943], [9.786, 10.264, 5.915], [10.114, 6.482, 6.293], [3.222, 9.884, 6.235], [6.782, 3.162, 5.646], [7.008, 6.732, 12.36], [7.186, 8.782, 14.964], [4.653, 4.762, 6.655], [9.652, 3.538, 5.93], [5.593, 6.101, 10.219], [9.009, 8.303, 13.02], [3.261, 10.345, 7.787], [5.816, 2.844, 9.623], [5.844, 5.792, 11.777], [1.964, 7.79, 9.703], [2.579, 1.552, 9.821], [8.758, 8.466, 14.588], [9.175, 4.836, 8.552], [6.327, 1.685, 5.155], [5.993, 0.391, 6.083], [7.0, 10.165, 9.892], [3.399, 1.32, 11.204], [0.166, 2.249, 5.788], [3.303, 5.57, 6.23], [9.428, 6.026, 11.892], [5.41, 5.811, 7.621], [2.508, 6.942, 6.647], [4.559, 0.224, 10.875], [5.724, 2.884, 11.236], [7.703, 8.857, 9.246], [2.224, 7.022, 8.24], [3.272, 8.268, 6.155], [9.987, 6.098, 7.885], [8.67, 9.215, 6.446], [1.891, 0.118, 5.614], [9.497, 9.814, 15.084], [4.352, 3.371, 7.491], [6.597, 1.612, 11.714], [10.084, 5.055, 5.483], [0.534, 0.724, 6.317], [6.182, 4.707, 17.486], [1.067, 7.062, 5.936], [4.142, 2.713, 11.601], [6.253, 4.233, 11.917], [8.748, 9.251, 8.067], [8.274, 3.358, 5.074], [9.363, 3.619, 7.513], [5.638, 2.512, 8.08], [4.458, 6.101, 12.541], [6.171, 0.105, 11.207], [2.192, 2.628, 14.366], [0.176, 5.574, 10.964], [4.597, 10.316, 5.515], [0.81, 0.624, 7.947], [6.348, 6.304, 8.821], [3.43, 7.368, 12.494], [2.698, 1.133, 13.9], [2.168, 0.381, 8.837], [7.698, 5.417, 8.816], [8.404, 8.021, 10.447], [10.007, 4.528, 9.901], [5.777, 0.761, 19.813], [4.53, 2.608, 16.184], [9.549, 7.462, 19.007], [2.248, 0.907, 23.34], [2.043, 0.525, 19.66], [1.529, 6.193, 18.991], [3.997, 7.306, 23.772], [3.997, 10.113, 23.713], [7.496, 10.114, 23.721], [7.499, 2.056, 23.771], [3.998, 4.863, 23.718], [7.661, 3.687, 20.132], [3.109, 7.389, 17.017], [4.303, 1.003, 13.918], [9.238, 4.91, 21.764], [10.502, 0.853, 19.673], [9.246, 7.631, 21.957], [9.247, 0.909, 23.343], [5.746, 10.158, 21.759], [6.632, 0.729, 15.863], [10.652, 3.731, 20.04], [5.695, 4.46, 19.484], [0.846, 8.905, 20.106], [2.248, 6.158, 23.345], [3.522, 4.265, 17.892], [3.961, 8.683, 13.311], [9.236, 10.158, 21.759], [4.662, 6.264, 18.923], [7.495, 4.865, 23.726], [5.746, 4.909, 21.764], [5.749, 0.908, 23.344], [0.232, 4.919, 14.864], [7.414, 5.837, 16.185], [4.008, 8.538, 20.037], [3.997, 2.054, 23.771], [0.498, 3.494, 22.245], [2.089, 4.221, 19.348], [2.448, 7.95, 18.948], [2.245, 4.905, 21.762], [7.093, 6.13, 19.778], [3.999, 8.743, 22.242], [2.248, 2.379, 21.953], [5.748, 7.63, 21.959], [2.245, 10.154, 21.758], [0.422, 10.197, 16.418], [9.36, 9.492, 19.646], [0.495, 10.113, 23.71], [0.498, 7.306, 23.771], [2.175, 2.228, 18.62], [7.527, 8.734, 20.202], [0.498, 8.742, 22.241], [5.858, 2.427, 18.69], [7.498, 3.499, 22.248], [9.064, 2.274, 19.494], [7.499, 7.307, 23.773], [3.998, 3.494, 22.244], [9.038, 5.219, 17.601], [2.88, 8.477, 15.166], [0.499, 2.054, 23.77], [9.246, 6.16, 23.348], [5.75, 2.381, 21.959], [6.812, 7.599, 17.456], [6.428, 2.648, 16.695], [5.748, 6.159, 23.349], [9.248, 2.382, 21.957], [0.496, 4.864, 23.716], [3.9, 0.908, 20.179], [5.947, 7.796, 19.289], [3.942, 3.811, 20.248], [2.247, 7.628, 21.955], [7.861, 0.786, 19.914], [7.497, 8.748, 22.245], [7.233, 9.588, 16.897], [1.824, 4.749, 13.821], [7.66, 3.896, 15.541], [2.951, 4.923, 15.503], [6.42, 9.633, 12.44], [4.607, 9.197, 15.767], [0.386, 6.289, 16.776], [1.014, 4.178, 17.334], [1.963, 9.812, 18.014], [9.77, 3.317, 16.195], [9.021, 5.714, 19.625], [5.561, 10.015, 14.234], [2.312, 6.918, 13.647], [4.335, 5.743, 16.78], [1.01, 8.28, 15.996], [5.899, 9.83, 18.426], [2.599, 2.92, 16.607], [5.676, 6.135, 15.364], [9.152, 9.878, 17.667], [8.982, 7.099, 15.487], [1.289, 4.851, 11.878], [0.701, 1.644, 16.362], [8.466, 2.322, 17.624]]}, "run_times": ["melt and quench of 2 cells with the learned potential PET-MAD, 64 runs (167 atoms): 2,131 to 6,857 s each on 4 vCPUs (AMD EPYC, Intel Xeon).", "r²SCAN relaxation, 127 runs (167 atoms): 118 to 1,053 s each on 16 vCPUs (AMD EPYC, Intel Xeon).", "HSE06 single point, 4 runs (167 atoms): 379 to 1,100 s each on 16 vCPUs (AMD EPYC)."]}